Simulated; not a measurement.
{"material": "amorphous Zr₅₇Si₄₃ oxide", "family": "amorphous high-κ oxides", "design": {"base": "Zr", "second": "Si", "second_percent": 43, "third": null, "third_percent": 0, "fourth": null, "fourth_percent": 0, "nitrogen": 0}, "nominal_atomic_percent": {"O": 66.67, "Si": 14.33, "Zr": 19.0}, "method": "One cell of this glass, which learned potentials quenched from the melt and DFT then relaxed. One cell's values scatter about the glass's. Springs kept the hot anions from pairing. So fast a quench leaves more disorder than a real glass has, and the composition may really crystallise or unmix. VASP then calculated the cells in r²SCAN+rVV10 at one k-point, without spin. A cell counts as relaxed if no force is over 0.15 eV/Å. A learned potential proposes how the ions follow a strain or a field, and directions in which it slides are pinned. That can leave one cell's modulus a fifth too high. The moduli are Voigt's averages, an upper bound. Neighbours are counted within 1.32 times the cation's usual distance to its three nearest anions, and their means are over the cations. The mean bond length averages each kind of bond's median. The formation energy is from the elements' crystals and molecules, whose runs had their own cutoff and k-meshes, with no correction. The electrons' responses are plain r²SCAN's. The spectrum is of independent electrons on a finer mesh, with the empty bands raised by HSE06's shift. Tauc's line is fitted where α is 30,000 to 200,000 per cm, and no gap is given where it ends well below the cells' lowest transitions. The index is at 633 nm, from ε∞ in a finite field, with that spectrum's dispersion.", "check_against_measurements": {"summary": "Against measurements on dense films and bulk glasses of oxides and oxynitrides, this method's mean error, and its root-mean-square error in a change, were: density 1% low and 5% (45 cases); Young's modulus 18% low and 21% (29 cases); index 1% high and 3% (34 cases); dielectric constant κ 3% low and 37% (76 cases); Tauc gap 13% low and 23% (31 cases, and 1 with no value). Over amorphous materials of all sorts, they were 1% high and 2% for 50 bond lengths, and 1% high and 13% for 53 coordination numbers. No formation energy or thermal conductivity was compared.", "properties": {"density": {"bar": "met", "least_change_taken_as_resolved": "12%"}, "Young's modulus": {"bar": "missed, with an error in a change of 21% (23% among films), against a bar of 11% and 64% for predicting no change", "least_change_taken_as_resolved": "26%"}, "refractive index": {"bar": "missed, with an error in a change of 4.1% among films, against a bar of 3.5% and 19% for predicting no change", "least_change_taken_as_resolved": "7%"}, "dielectric constant κ": {"bar": "missed, with an error in a change of 37% (45% among films), against a bar of 15% and 90% for predicting no change", "least_change_taken_as_resolved": "57%"}, "Tauc gap": {"bar": "missed, with an error in a change of 23%, against a bar of 9% and 39% for predicting no change", "least_change_taken_as_resolved": "26%"}, "mean bond length": {"bar": "missed, with an error in a change of 2.7% among films, against a bar of 2% and 22% for predicting no change", "least_change_taken_as_resolved": "4%"}, "mean coordination number": {"bar": "missed, with an error in a change of 13% (15% among films), against a bar of 10% and 69% for predicting no change", "least_change_taken_as_resolved": "17%"}}}, "known_limit": "In the comparison with measurements, five of nine films with much La or Zr had a calculated κ of 1.6 to 1.8 times the measured one, though two of LaLuO₃ had a third too little. So a rise in κ that comes from adding either may not be real.", "atoms_in_the_cell": {"O": 68, "Si": 15, "Zr": 19}, "density_g_per_cm3": 4.053, "youngs_modulus_gpa": 112.211, "mean_coordination": 5.235, "mean_bond_length_angstrom": 1.971, "formation_energy_ev_per_atom": -3.316, "bulk_modulus_gpa": 85.33, "shear_modulus_gpa": 43.804, "failures": [], "structure_from_the_learned_potential": {"cubic_cell_side_angstrom": 11.0, "positions_angstrom": {"O": [[8.92, 6.681, 0.382], [7.553, 0.764, 3.769], [2.021, 3.523, 7.578], [5.003, 7.163, 4.89], [3.892, 8.197, 0.552], [5.646, 9.709, 4.222], [2.649, 0.166, 10.951], [1.962, 8.019, 9.463], [8.943, 10.014, 1.927], [6.101, 8.803, 6.757], [9.979, 5.113, 2.036], [1.544, 9.079, 1.607], [8.542, 2.816, 1.889], [3.351, 8.543, 3.249], [5.094, 5.67, 2.799], [4.011, 0.932, 5.656], [4.497, 1.431, 3.295], [10.165, 9.216, 10.722], [7.479, 1.842, 9.065], [6.999, 9.729, 9.103], [9.897, 9.194, 8.088], [5.347, 3.308, 1.53], [2.551, 0.168, 8.28], [1.629, 6.467, 4.908], [1.985, 5.107, 9.777], [8.124, 7.227, 7.236], [0.655, 1.058, 6.204], [10.263, 6.272, 8.368], [5.543, 3.11, 4.794], [4.193, 9.535, 9.156], [3.119, 6.065, 7.164], [0.09, 2.759, 2.73], [8.913, 4.707, 6.554], [10.245, 6.778, 5.771], [2.316, 6.124, 1.981], [2.623, 2.825, 4.737], [4.344, 5.47, 0.247], [5.768, 5.352, 6.961], [8.414, 10.606, 5.971], [3.762, 4.981, 4.868], [7.083, 8.034, 2.475], [2.584, 2.366, 1.505], [3.704, 9.146, 5.876], [0.445, 6.745, 0.156], [8.377, 4.392, 10.006], [4.035, 10.448, 1.994], [4.785, 0.92, 10.047], [1.763, 0.089, 3.615], [1.201, 8.071, 7.018], [10.997, 0.217, 1.247], [0.006, 1.245, 9.588], [2.337, 2.494, 9.768], [6.388, 0.962, 1.348], [7.316, 4.416, 3.511], [10.549, 3.154, 0.273], [10.158, 2.813, 7.792], [6.898, 6.769, 9.855], [10.105, 7.568, 2.501], [0.194, 3.712, 5.485], [8.801, 0.635, 10.808], [4.517, 7.013, 8.828], [6.912, 5.375, 1.045], [6.321, 9.61, 0.5], [10.154, 0.295, 4.027], [9.042, 2.231, 5.399], [4.249, 4.242, 8.743], [0.478, 8.826, 4.582], [7.534, 6.562, 4.704]], "Si": [[10.309, 6.568, 1.238], [5.264, 8.65, 5.441], [7.801, 5.726, 10.672], [3.499, 10.971, 9.563], [8.789, 0.678, 4.855], [4.183, 2.232, 4.71], [10.001, 3.469, 1.792], [4.541, 5.621, 7.928], [9.343, 6.233, 7.028], [2.697, 3.894, 9.064], [0.61, 7.596, 5.579], [3.149, 9.095, 1.694], [9.801, 3.376, 6.297], [5.331, 4.939, 1.363], [9.697, 10.5, 0.527]], "Zr": [[10.918, 7.987, 9.23], [0.773, 1.699, 4.343], [2.095, 4.64, 5.83], [6.828, 2.539, 2.893], [9.217, 2.549, 9.622], [3.638, 10.553, 4.214], [4.207, 1.371, 1.155], [5.707, 8.336, 10.089], [6.894, 9.968, 2.437], [8.039, 9.203, 7.371], [8.038, 6.379, 2.904], [3.345, 6.537, 3.573], [6.817, 0.416, 10.262], [0.026, 9.62, 2.86], [1.141, 1.592, 7.993], [3.073, 8.219, 7.782], [2.566, 6.53, 0.046], [5.966, 5.26, 4.96], [1.109, 1.702, 0.385]]}}, "structure_relaxed_by_dft": {"cubic_cell_side_angstrom": 10.993, "positions_angstrom": {"O": [[8.936, 6.679, 0.351], [7.538, 0.761, 3.764], [2.027, 3.509, 7.566], [4.985, 7.155, 4.902], [3.898, 8.199, 0.551], [5.637, 9.693, 4.225], [2.648, 0.152, 10.957], [1.967, 8.014, 9.46], [8.928, 10.012, 1.93], [6.073, 8.803, 6.777], [9.977, 5.114, 2.028], [1.541, 9.077, 1.592], [8.535, 2.817, 1.888], [3.34, 8.539, 3.243], [5.109, 5.688, 2.796], [4.022, 0.915, 5.666], [4.495, 1.429, 3.3], [10.153, 9.209, 10.724], [7.477, 1.844, 9.047], [6.995, 9.72, 9.111], [9.884, 9.187, 8.088], [5.346, 3.32, 1.537], [2.535, 0.148, 8.278], [1.632, 6.461, 4.905], [1.985, 5.096, 9.766], [8.106, 7.227, 7.241], [0.636, 1.055, 6.193], [10.252, 6.266, 8.362], [5.549, 3.1, 4.802], [4.191, 9.519, 9.156], [3.121, 6.045, 7.158], [0.093, 2.757, 2.724], [8.897, 4.708, 6.539], [10.231, 6.772, 5.758], [2.328, 6.121, 1.971], [2.623, 2.81, 4.748], [4.371, 5.496, 0.23], [5.778, 5.347, 6.962], [8.412, 10.593, 5.959], [3.761, 4.965, 4.849], [7.085, 8.034, 2.476], [2.589, 2.378, 1.51], [3.689, 9.138, 5.872], [0.46, 6.746, 0.157], [8.37, 4.384, 10.001], [4.047, 10.442, 2.001], [4.775, 0.921, 10.032], [1.762, 0.093, 3.594], [1.198, 8.053, 7.018], [10.987, 0.218, 1.251], [0.013, 1.239, 9.592], [2.339, 2.478, 9.762], [6.376, 0.976, 1.342], [7.317, 4.416, 3.523], [10.551, 3.156, 0.27], [10.151, 2.806, 7.778], [6.893, 6.765, 9.846], [10.096, 7.571, 2.495], [0.188, 3.716, 5.475], [8.79, 0.646, 10.813], [4.509, 7.004, 8.826], [6.931, 5.374, 1.05], [6.312, 9.614, 0.506], [10.145, 0.3, 4.013], [9.025, 2.231, 5.389], [4.254, 4.222, 8.738], [0.48, 8.823, 4.578], [7.52, 6.577, 4.713]], "Si": [[10.308, 6.568, 1.231], [5.256, 8.642, 5.448], [7.801, 5.726, 10.659], [3.493, 10.955, 9.56], [8.781, 0.677, 4.844], [4.187, 2.222, 4.724], [9.994, 3.47, 1.787], [4.548, 5.609, 7.93], [9.326, 6.232, 7.019], [2.697, 3.877, 9.054], [0.609, 7.589, 5.573], [3.147, 9.099, 1.687], [9.788, 3.378, 6.286], [5.343, 4.952, 1.359], [9.683, 10.497, 0.531]], "Zr": [[10.91, 7.979, 9.229], [0.774, 1.694, 4.334], [2.092, 4.63, 5.824], [6.824, 2.545, 2.897], [9.215, 2.554, 9.611], [3.629, 10.543, 4.212], [4.207, 1.374, 1.159], [5.695, 8.328, 10.099], [6.876, 9.97, 2.433], [8.024, 9.203, 7.375], [8.043, 6.385, 2.919], [3.349, 6.536, 3.57], [6.81, 0.429, 10.246], [0.022, 9.61, 2.848], [1.133, 1.578, 7.985], [3.074, 8.212, 7.774], [2.572, 6.529, 0.032], [5.96, 5.25, 4.964], [1.111, 1.699, 0.393]]}}, "run_times": ["melt and quench on the learned potential PET-MAD-S 1.6 (with VASP's single points, to correct its pressure), 6 runs (99 to 102 atoms): 5,813 to 8,524 s each on 4 vCPUs (AMD EPYC).", "r²SCAN+rVV10 relaxation in VASP, 6 runs (99 to 102 atoms): 285 to 832 s each on 16 vCPUs (AMD EPYC, Intel Xeon).", "r²SCAN response to a field in VASP, 4 runs (99 to 102 atoms): 1,248 to 2,572 s each on 16 vCPUs (AMD EPYC).", "r²SCAN+rVV10 force constants in VASP, 4 runs (99 to 102 atoms): 447 to 825 s each on 16 vCPUs (AMD EPYC, Intel Xeon).", "r²SCAN+rVV10 elastic constants in VASP, 6 runs (99 to 102 atoms): 599 to 2,055 s each on 16 vCPUs (AMD EPYC, Intel Xeon).", "HSE06 levels in VASP, 4 runs (99 to 102 atoms): 162 to 342 s each on 16 vCPUs (AMD EPYC, Intel Xeon).", "r²SCAN optical spectrum in VASP, 4 runs (99 to 102 atoms): 562 to 1,940 s each on 16 vCPUs (AMD EPYC)."]}